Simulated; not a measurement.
{"material": "amorphous SiO₂/largely crystalline HfO₂ with an oxide layer of 75% Ti and 25% Eu", "family": "dipole layers between amorphous silica and largely crystalline hafnia", "design": {"dopant": "Eu", "codopant": "Ti", "share": 75}, "added_cations_1e14_per_cm2": {"Eu": 1.81, "Ti": 5.44}, "method": "Learned potentials made this structure. NEP89 quenched the two films, and PET-MAD relaxed them, and then, with every mass set to 25 u, melted the middle of the stack at 5000 K, held it at 3200 K for 4.5 ps, cooled it to 1400 K in 9 ps and then to 100 K, and relaxed it. r²SCAN in VASP at 420 eV (PAW, Γ point, dipole correction) then relaxed it for up to 12 steps, towards 0.12 eV/Å. Atoms tagged 0 stayed where the potentials put them, and those tagged 2 moved as one body. A threshold shift is the vacuum step of a blank, which is the same stack with a layer of HfO₂, less this stack's. The learned potential is poor for open 4f shells, so it melted Y in place of Eu, and only the DFT relaxation tells the two apart. There Eu is trivalent, with its 4f electrons held in the core, so their levels are left out of the gap. Our DFT code has no PAW file of Eu, Gd or Yb with 4f in the core, so VASP calculated these cells. The undoped ones are our DFT code's.", "check_against_measurements": "This method missed its check: for six elements, differences between mean shifts were 0.32 V off, where 0.25 was allowed and predicting no change gives 0.44. That supports a large change's direction, and not its size. The other quantities are unchecked. No measured shift was compared for Eu. Measured with Ti alone, in other stacks: about +0.25 V for 1 nm of its oxide (Maeng et al., Applied Physics Letters 96, 082905, 2010).", "limits": "There is no silicon channel, gate metal or fixed charge, and the layer was put at the interface by hand. The potentials have no explicit long-range electrostatics. PET-MAD's energies favour large dipoles more than r²SCAN's do, so it probably exaggerates differences between layers. The slab's free faces can set its gap. The melt's height is fixed by an assumed volume for each oxide, which the added thickness mostly repeats.", "note": "This is one small glass. Its step scatters from glass to glass by 0.6 to 1.2 V, depending on the layer, so only the mean of many is a prediction. A state's shares are of its weight inside VASP's PAW spheres, and another division would give other shares.", "zero_of_the_shifts": "The blank only adds HfO₂ to HfO₂, which should shift nothing, yet its vacuum step lies 0.26 ± 0.05 V from that of the stack with no layer, for an unknown cause. So the zero of these shifts is unsure by about that much, and those from the blank were mostly more negative than the measured ones. This layer's mean shift is negative from the blank and positive from the stack with no layer, so the calculation doesn't show which way it moves a threshold.", "threshold_shift_of_all_cells_V": {"mean": -0.197, "standard_error": 0.057, "cells": 125, "mean_from_the_stack_with_no_layer": 0.061}, "r2SCAN": {"vacuum_step_hafnia_less_silica_eV": -0.677, "slab_gap_eV": 3.097, "highest_filled_state_shares": {"O": 0.88, "Si": 0.0, "Hf": 0.06, "Ti": 0.01, "Eu": 0.04}, "lowest_empty_state_shares": {"O": 0.1, "Si": 0.0, "Hf": 0.03, "Ti": 0.86, "Eu": 0.01}, "threshold_shift_V": -0.12, "largest_force_left_eV_per_angstrom": 0.118, "dopants": {"Eu": {"effective_coordination_number": 5.86, "oxygen_bond_angstrom": 2.355, "share_of_its_oxygens_on_Si": 0.31, "share_of_its_oxygens_on_Hf": 0.46}, "Ti": {"effective_coordination_number": 4.32, "oxygen_bond_angstrom": 1.879, "share_of_its_oxygens_on_Si": 0.39, "share_of_its_oxygens_on_Hf": 0.43}}, "Si_O_Si_bridges": 41, "oxygens_on_one_Si": 13, "O_O_bonds": 0}, "structure_from_the_learned_potentials": {"cell_angstrom": [10.5, 10.5, 29.0], "elements": "O Si O O Si O O O Si O O O Si Si O O Si O O Si Si Si O O O O O O O Si Si O O Si O Si Si O Si O O O O O O O Si O O Si O Si O Si O Si O O O Si O O O Si O O Si Si O O O O O O Hf O O Hf O Hf O Hf O O Hf O O O O O O Hf O O Hf Hf O O Hf O Hf O O O O O O Hf Hf Hf O Hf O Hf Hf O Hf O O O O Hf O O O Hf Hf O O Hf O O O Hf O O Hf O O O Hf O O O O O O Ti O Ti O O Ti O Eu Eu O Ti Ti O O O O Ti O O O", "tags": "11101001111001111000000001101101110011010000100011111010011010010000101122212222121121212211212111112211211111222112112211221221122212111222122111111111111111111111111", "positions_angstrom": [[1.303, 8.743, 12.385], [0.409, 2.295, 11.944], [5.956, 6.101, 9.26], [5.727, 4.44, 7.346], [0.836, 8.991, 10.875], [9.86, 3.636, 5.946], [4.069, 10.345, 7.684], [7.478, 8.035, 10.396], [3.3, 5.706, 13.902], [6.846, 3.692, 9.588], [4.723, 8.019, 10.043], [3.89, 1.062, 5.342], [5.192, 7.603, 6.13], [7.872, 1.927, 12.454], [3.265, 7.334, 14.066], [3.159, 5.944, 9.305], [1.584, 6.416, 9.353], [2.062, 2.992, 5.695], [9.553, 6.292, 6.104], [6.739, 4.906, 8.503], [4.602, 10.347, 6.139], [10.162, 10.208, 6.572], [0.714, 2.523, 7.882], [4.682, 3.587, 5.258], [3.867, 2.398, 7.601], [5.851, 7.83, 12.481], [1.824, 1.596, 12.253], [0.279, 1.008, 5.774], [8.67, 1.994, 8.788], [8.596, 8.706, 9.411], [3.622, 2.554, 5.981], [0.826, 5.558, 10.495], [7.249, 3.423, 12.481], [6.021, 7.92, 10.971], [6.201, 0.14, 6.307], [4.479, 6.776, 8.974], [0.99, 9.812, 16.374], [0.148, 2.054, 10.378], [4.22, 1.172, 8.626], [3.497, 1.327, 10.046], [7.399, 4.626, 5.37], [4.439, 8.884, 5.432], [8.222, 4.952, 7.817], [5.248, 6.187, 5.335], [5.859, 1.359, 8.943], [1.017, 6.368, 7.811], [5.783, 4.693, 5.753], [9.318, 7.638, 8.44], [10.022, 10.49, 15.851], [1.017, 5.318, 12.11], [1.522, 10.366, 10.348], [2.658, 0.596, 11.247], [9.718, 9.189, 10.49], [8.778, 4.847, 6.27], [4.584, 9.514, 14.493], [7.301, 9.563, 6.81], [8.658, 9.953, 6.031], [2.454, 4.628, 14.816], [0.048, 6.13, 13.132], [10.303, 7.266, 7.195], [7.473, 1.374, 10.995], [10.142, 0.188, 8.126], [4.367, 7.405, 7.5], [7.209, 2.09, 9.518], [7.586, 9.566, 8.412], [0.325, 8.695, 6.541], [10.347, 1.604, 8.893], [0.586, 2.57, 6.266], [0.512, 3.814, 12.344], [6.732, 8.081, 6.407], [7.458, 1.208, 13.846], [1.472, 7.94, 9.806], [8.742, 9.458, 21.728], [5.242, 6.735, 21.927], [1.743, 8.209, 23.313], [0.074, 8.047, 19.537], [3.484, 1.813, 23.736], [10.489, 0.372, 22.207], [5.236, 4.205, 21.73], [10.489, 5.621, 22.214], [8.501, 10.234, 18.023], [5.245, 8.208, 23.317], [6.934, 5.31, 20.103], [5.438, 10.39, 17.92], [6.99, 0.371, 22.214], [0.358, 2.731, 15.61], [6.988, 1.81, 23.742], [3.457, 0.096, 19.919], [10.492, 9.504, 23.68], [1.74, 6.734, 21.925], [3.848, 1.424, 16.136], [8.925, 4.007, 19.69], [1.739, 1.485, 21.921], [1.902, 9.77, 15.053], [8.736, 2.957, 23.318], [9.094, 1.902, 15.182], [10.436, 0.028, 20.135], [1.75, 0.036, 17.686], [5.205, 9.204, 19.521], [5.278, 7.638, 18.19], [1.737, 2.956, 23.314], [6.996, 9.504, 23.69], [7.103, 9.292, 15.676], [7.288, 2.789, 19.608], [3.492, 7.065, 23.736], [7.699, 1.685, 16.526], [3.571, 5.34, 20.062], [5.259, 3.728, 19.703], [7.008, 1.179, 18.393], [3.604, 6.463, 18.365], [10.489, 1.81, 23.738], [3.49, 5.621, 22.212], [8.741, 6.735, 21.926], [10.379, 6.589, 18.061], [1.717, 4.001, 19.548], [8.739, 1.488, 21.924], [8.798, 9.145, 19.65], [8.735, 5.281, 18.156], [3.494, 9.507, 23.688], [10.494, 7.062, 23.741], [0.003, 5.427, 20.07], [6.976, 6.508, 18.439], [5.248, 9.455, 21.732], [5.24, 1.484, 21.928], [5.28, 5.01, 18.147], [8.743, 8.208, 23.314], [6.99, 5.62, 22.215], [7.044, 8.048, 19.839], [6.936, 0.066, 20.116], [3.49, 0.371, 22.211], [6.98, 4.253, 23.691], [1.746, 9.456, 21.727], [8.626, 3.911, 14.75], [5.236, 2.959, 23.316], [8.569, 7.748, 17.827], [0.031, 2.937, 19.369], [1.608, 9.509, 19.579], [8.731, 4.207, 21.733], [6.994, 7.061, 23.742], [1.737, 4.206, 21.731], [3.42, 1.499, 17.986], [10.482, 4.253, 23.687], [3.485, 4.256, 23.688], [5.294, 2.348, 18.212], [7.625, 6.055, 13.821], [3.553, 10.189, 12.199], [3.39, 2.822, 19.793], [5.209, 4.928, 16.205], [0.031, 5.499, 16.114], [6.984, 4.35, 14.026], [0.546, 8.376, 16.997], [4.923, 5.433, 14.098], [1.341, 4.109, 16.159], [2.214, 3.188, 17.595], [5.666, 0.712, 15.381], [5.763, 7.647, 14.631], [9.194, 7.666, 15.18], [2.903, 9.129, 13.676], [8.705, 9.037, 16.365], [1.693, 5.613, 18.128], [9.546, 1.798, 12.758], [2.606, 5.48, 12.427], [3.818, 6.112, 16.398], [9.398, 6.009, 14.556], [5.919, 3.444, 15.297], [3.126, 8.142, 19.338], [6.559, 6.108, 16.267]]}, "structure_after_r2SCAN": {"cell_angstrom": [10.5, 10.5, 29.0], "elements": "O Si O O Si O O O Si O O O Si Si O O Si O O Si Si Si O O O O O O O Si Si O O Si O Si Si O Si O O O O O O O Si O O Si O Si O Si O Si O O O Si O O O Si O O Si Si O O O O O O Hf O O Hf O Hf O Hf O O Hf O O O O O O Hf O O Hf Hf O O Hf O Hf O O O O O O Hf Hf Hf O Hf O Hf Hf O Hf O O O O Hf O O O Hf Hf O O Hf O O O Hf O O Hf O O O Hf O O O O O O Ti O Ti O O Ti O Eu Eu O Ti Ti O O O O Ti O O O", "tags": "11101001111001111000000001101101110011010000100011111010011010010000101122212222121121212211212111112211211111222112112211221221122212111222122111111111111111111111111", "positions_angstrom": [[1.184, 8.88, 12.376], [0.392, 2.283, 11.943], [5.945, 6.096, 9.233], [5.727, 4.44, 7.346], [0.772, 9.018, 10.844], [9.86, 3.636, 5.946], [4.069, 10.345, 7.684], [7.435, 8.026, 10.377], [3.196, 5.781, 13.797], [6.836, 3.68, 9.57], [4.697, 8.008, 10.059], [3.89, 1.062, 5.342], [5.192, 7.603, 6.13], [7.858, 1.963, 12.4], [3.155, 7.411, 13.928], [3.153, 5.946, 9.298], [1.572, 6.385, 9.349], [2.062, 2.992, 5.695], [9.553, 6.292, 6.104], [6.739, 4.906, 8.503], [4.602, 10.347, 6.139], [10.162, 10.208, 6.572], [0.714, 2.523, 7.882], [4.682, 3.587, 5.258], [3.867, 2.398, 7.601], [5.839, 8.151, 12.507], [1.786, 1.533, 12.227], [0.279, 1.008, 5.774], [8.666, 1.994, 8.759], [8.568, 8.691, 9.405], [3.622, 2.554, 5.981], [0.771, 5.454, 10.399], [7.275, 3.476, 12.348], [5.989, 8.07, 10.998], [6.201, 0.14, 6.307], [4.479, 6.776, 8.974], [0.816, 9.918, 16.268], [0.124, 2.07, 10.375], [4.22, 1.172, 8.626], [3.464, 1.352, 10.021], [7.399, 4.626, 5.37], [4.439, 8.884, 5.432], [8.222, 4.952, 7.817], [5.248, 6.187, 5.335], [5.852, 1.348, 8.937], [1.017, 6.368, 7.811], [5.783, 4.693, 5.753], [9.318, 7.638, 8.44], [9.864, 10.614, 15.741], [0.937, 5.305, 12.024], [1.491, 10.355, 10.244], [2.616, 0.574, 11.177], [9.671, 9.219, 10.466], [8.778, 4.847, 6.27], [4.389, 9.637, 14.473], [7.301, 9.563, 6.81], [8.658, 9.953, 6.031], [2.334, 4.738, 14.727], [-0.066, 6.172, 12.96], [10.303, 7.266, 7.195], [7.469, 1.357, 10.962], [10.142, 0.188, 8.126], [4.367, 7.405, 7.5], [7.209, 2.084, 9.494], [7.586, 9.566, 8.412], [0.325, 8.695, 6.541], [10.347, 1.604, 8.893], [0.586, 2.57, 6.266], [0.525, 3.796, 12.358], [6.732, 8.081, 6.407], [7.398, 1.307, 13.804], [1.414, 7.88, 9.884], [8.553, 9.477, 21.536], [5.053, 6.754, 21.735], [1.554, 8.229, 23.12], [-0.107, 8.084, 19.382], [3.295, 1.833, 23.544], [10.3, 0.392, 22.014], [5.046, 4.225, 21.538], [10.3, 5.641, 22.021], [8.316, 10.29, 17.886], [5.055, 8.228, 23.125], [6.733, 5.346, 19.918], [5.259, 10.464, 17.759], [6.801, 0.39, 22.022], [0.22, 2.854, 15.543], [6.799, 1.83, 23.55], [3.281, 0.127, 19.762], [10.303, 9.524, 23.488], [1.551, 6.754, 21.733], [3.582, 1.539, 16.019], [8.752, 4.044, 19.512], [1.55, 1.505, 21.728], [1.741, 9.849, 14.973], [8.547, 2.977, 23.125], [8.977, 2.006, 15.139], [10.245, 0.054, 19.951], [1.575, 0.129, 17.579], [5.028, 9.262, 19.336], [5.115, 7.693, 18.015], [1.548, 2.976, 23.122], [6.806, 9.524, 23.498], [6.953, 9.407, 15.59], [7.114, 2.842, 19.447], [3.303, 7.084, 23.544], [7.595, 1.854, 16.483], [3.37, 5.407, 19.866], [5.088, 3.782, 19.524], [6.832, 1.235, 18.259], [3.434, 6.527, 18.164], [10.3, 1.83, 23.546], [3.301, 5.641, 22.019], [8.552, 6.755, 21.734], [10.19, 6.638, 17.913], [1.549, 4.068, 19.382], [8.55, 1.507, 21.732], [8.623, 9.176, 19.484], [8.562, 5.344, 18.014], [3.305, 9.527, 23.496], [10.304, 7.082, 23.549], [-0.16, 5.467, 19.881], [6.806, 6.556, 18.28], [5.058, 9.475, 21.539], [5.051, 1.503, 21.736], [5.078, 5.07, 17.977], [8.554, 8.228, 23.122], [6.8, 5.64, 22.023], [6.867, 8.089, 19.66], [6.737, 0.097, 19.944], [3.3, 0.391, 22.018], [6.791, 4.273, 23.499], [1.557, 9.476, 21.535], [8.506, 4.01, 14.672], [5.047, 2.978, 23.124], [8.404, 7.791, 17.671], [-0.139, 3.008, 19.171], [1.417, 9.542, 19.419], [8.542, 4.227, 21.541], [6.805, 7.08, 23.55], [1.548, 4.225, 21.539], [3.232, 1.569, 17.875], [10.293, 4.272, 23.495], [3.296, 4.276, 23.496], [5.122, 2.405, 18.047], [7.504, 6.121, 13.63], [3.528, 10.138, 12.079], [3.224, 2.88, 19.645], [5.084, 4.951, 16.044], [-0.143, 5.626, 15.97], [6.901, 4.413, 13.876], [0.332, 8.49, 16.885], [4.811, 5.483, 13.949], [1.198, 4.246, 16.073], [2.075, 3.285, 17.483], [5.477, 0.901, 15.291], [5.569, 7.749, 14.648], [9.046, 7.785, 14.988], [2.77, 9.208, 13.605], [8.566, 9.124, 16.244], [1.528, 5.674, 17.898], [9.517, 1.816, 12.743], [2.52, 5.536, 12.321], [3.757, 6.257, 16.191], [9.26, 6.118, 14.394], [5.762, 3.47, 15.109], [2.93, 8.2, 19.095], [6.491, 6.072, 16.137]]}, "run_times": ["melt and quench of 2 cells with the learned potential PET-MAD, 64 runs (167 atoms): 2,162 to 5,588 s each on 4 vCPUs (AMD EPYC, Intel Xeon).", "r²SCAN relaxation in VASP, 128 runs (167 atoms): 905 to 18,581 s each on 16 vCPUs (AMD EPYC, Intel Xeon).", "HSE06 single point in VASP, 4 runs (167 atoms): 1,545 to 2,309 s each on 16 vCPUs (AMD EPYC)."]}